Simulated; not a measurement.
{"formula": "Ba2YCu5S6", "space_group": "C2/m", "property": "electric field gradients and quadrupole couplings", "method": {"name": "r²SCAN", "program": "dft", "known_error": "In our tests on 74 crystals, 83 quadrupole couplings of various elements lay typically 10% from the measured ones, and within 25% four times in five, though small ones can be far off."}, "notes": ["The gradients are for atoms at rest. Vzz is the tensor's principal value of largest size. A coupling is the size of eQVzz/h, for the isotope's tabulated quadrupole moment Q (Stone, IAEA, INDC(NDS)-0833, 2021). A site's number counts its element's sites in the structure's order.", "The remaining notes are on the crystal's structure and ground state.", "r²SCAN puts Cu's and Ag's filled d levels too high, so such a compound's gap is typically 0.6 to 1.1 eV too narrow, and can close."], "structure": {"cell": {"a": 13.781, "b": 4.022, "c": 10.189, "beta": 91.82}, "sites": [["Ba", "4i", 0.2597, 0, 0.7712], ["Y", "2a", 0, 0, 0], ["Cu", "2d", 0, 0.5, 0.5], ["Cu", "4i", 0.114, 0, 0.4717], ["Cu", "4i", 0.4697, 0, 0.2486], ["S", "4i", 0.0633, 0, 0.2559], ["S", "4i", 0.3498, 0, 0.427], ["S", "4i", 0.3708, 0, 0.0586]], "relaxed_in": "r²SCAN", "starting_structure": "a guess, made by putting other elements into another crystal's structure, and relaxing or resizing it with learned potentials"}, "values": {"sites": {"Ba": {"Vzz_1e21_V_per_m2": -2.49, "asymmetry": 0.56, "isotope": "137Ba", "quadrupole_coupling_size_MHz": 14.2, "highest_NQR_line_MHz": 7.47}, "Y": {"Vzz_1e21_V_per_m2": -1.45, "asymmetry": 0.36}, "Cu1": {"Vzz_1e21_V_per_m2": -6.76, "asymmetry": 0.43, "Vzz_axis": "towards a neighbouring S", "isotope": "63Cu", "quadrupole_coupling_size_MHz": 35.9, "highest_NQR_line_MHz": 18.5}, "Cu2": {"Vzz_1e21_V_per_m2": 8.74, "asymmetry": 0.26, "Vzz_axis": "at 89° to its shortest bond (to S)", "isotope": "63Cu", "quadrupole_coupling_size_MHz": 46.5, "highest_NQR_line_MHz": 23.5}, "Cu3": {"Vzz_1e21_V_per_m2": 0.73, "asymmetry": 0.21, "Vzz_axis": "at 59° to its shortest bond (to S)", "isotope": "63Cu", "quadrupole_coupling_size_MHz": 3.89, "highest_NQR_line_MHz": 1.96}, "S1": {"Vzz_1e21_V_per_m2": -2.63, "asymmetry": 0.48, "isotope": "33S", "quadrupole_coupling_size_MHz": 4.41, "highest_NQR_line_MHz": 2.29}, "S2": {"Vzz_1e21_V_per_m2": -2.75, "asymmetry": 0.41, "isotope": "33S", "quadrupole_coupling_size_MHz": 4.61, "highest_NQR_line_MHz": 2.37}, "S3": {"Vzz_1e21_V_per_m2": 3.42, "asymmetry": 0.16, "isotope": "33S", "quadrupole_coupling_size_MHz": 5.74, "highest_NQR_line_MHz": 2.88}}}, "ground_state": {"method": "r²SCAN", "program": "dft", "energy_above_hull_meV_per_atom": 5, "magnetic_order": "none"}, "notes_on_the_results": {"notes": ["By Löwdin's projections, Cu1's d orbitals hold 9.78 electrons, and dxy + dx²−y² − (dxz + dyz)/2 − dz² is +0.13, with z along the axis of Vzz; Cu2's d orbitals hold 9.81 electrons, and dxy + dx²−y² − (dxz + dyz)/2 − dz² is −0.02, with z along the axis of Vzz; Cu3's d orbitals hold 9.80 electrons, and dxy + dx²−y² − (dxz + dyz)/2 − dz² is −0.01, with z along the axis of Vzz. These counts move charge from anions to cations, so they compare only between sites with like neighbours, and to about 0.03 electron. A positive imbalance makes Vzz more positive, but uneven p orbitals, which aren't counted, often outweigh it."]}, "run_times": {"this_property": ["r²SCAN single point with electric field gradients (14 atoms, 144 k-points): 28 s on 4 vCPUs (AMD EPYC).", "r²SCAN single point (14 atoms, 144 k-points): 38 s on 4 vCPUs (AMD EPYC).", "Together these used 4.4 vCPU-minutes."]}}